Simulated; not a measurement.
{"formula": "Rb2NaUI6", "space_group": "P2_1/c", "property": "magnetic ground state among collinear orders", "method": {"name": "r²SCAN+U (U = 1 eV on uranium)", "program": "dft", "known_error": "On oxides and halides of Ce and uranium we have tested it on only two measured magnets, which are too few to give its error."}, "notes": ["The moments are spins alone, and a site's is that within a sphere whose radius is about 0.4 of its atom's shortest bond.", "The values with spin–orbit coupling rest on a further run, with no atom moved and the spins started along c. All the others leave it out. A small change in an actinide's spin doesn't show that the coupling matters little.", "The moments on uranium are the spins alone, without the orbital moment, which opposes the spin and is usually as large or larger. The real moments on uranium, and their order, may be quite different, or they may vanish.", "In our tests on UO₂, CeO₂ and CeF₃, the gap in r²SCAN+U was about 1 to 3 eV too narrow (against the measured gaps in Chen and Kaltsoyannis, J. Phys. Chem. C 126, 11426, 2022; Lukens et al., Chemical Science, 2023; and Itoh et al., Journal of Luminescence, 2009).", "With spin–orbit coupling a gap in r²SCAN+U is usually too narrow, so it needn't be nearer the real one than the gap without."], "caution": "Some of these results are doubtful; see the notes after them.", "values": {"magnetic_order": "ferromagnetic", "kind_of_order_is_decided_in_this_method": false, "net_moment_μB_per_formula_unit": 3.0, "magnetisation_T": 0.077, "site_moments_μB": {"U": 2.86}, "with_spin_orbit": {"sizes_of_spin_moments_μB": {"U": 2.76}, "net_spin_moment_μB_per_formula_unit": 2.9}, "without_it_on_the_same_k_points": {"sizes_of_spin_moments_μB": {"U": 2.86}, "net_spin_moment_μB_per_formula_unit": 3.0}, "list_of_orders": [{"order": "parallel spins", "energy_meV_per_magnetic_atom": 0}, {"order": "spins opposed in none of the U–U pairs at 8.34 Å and half at 8.57 Å", "energy_meV_per_magnetic_atom": 0.0}, {"order": "spins opposed in all of the U–U pairs at 8.34 Å and all at 8.57 Å", "energy_meV_per_magnetic_atom": 0.1}, {"order": "spins opposed in all of the U–U pairs at 8.34 Å and none at 8.57 Å", "energy_meV_per_magnetic_atom": 0.1}]}, "structure": {"cell": {"a": 8.337, "b": 8.93, "c": 14.635, "beta": 124.04}, "sites": [["Rb", "4e", 0.2162, 0.0868, 0.7486], ["Na", "2a", 0, 0, 0], ["U", "2d", 0.5, 0, 0.5], ["I", "4e", 0.1394, 0.1897, 0.4491], ["I", "4e", 0.2663, 0.6987, 0.4499], ["I", "4e", 0.3548, 0.0209, 0.2506]], "relaxed_in": "r²SCAN+U (U = 1 eV on uranium)", "starting_structure": "a calculated one from the Alexandria database"}, "ground_state": {"method": "r²SCAN+U", "program": "dft", "energy_above_hull_meV_per_atom": 8}, "notes_on_the_results": {"notes": ["By their coarse meshes of k-points, the list's energies can be several meV off.", "The magnetic order is undecided, since the lowest states are too close to rank with confidence. One of them has opposed spins and no net moment, and the values are for another. The spins lie 8.3 Å or more apart and hardly couple, so they would be paramagnetic at all but the lowest temperatures.", "This is the lowest state found from seven collinear starts. The list's distances and energies, per U, are from rougher runs with fewer k-points, on the structure relaxed from parallel spins. An order that turns over less often, as with two layers up and two down, or unevenly, as with one spin in four, lies closer to parallel spins, at 0.0 meV per U with the full k-points, but isn't counted as the best other state. The list leaves out further states, from +0.1 up.", "The electrons with a U may settle in several states, and this is the lowest that a search found in this cell.", "The ground state's band edges weren't searched for again with spin–orbit coupling, so its gap with that may be too wide."]}}